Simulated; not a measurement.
{"material": "amorphous SiO₂/largely crystalline HfO₂ with an oxide layer of Ac, at 3.6×10¹⁴ cations/cm²", "family": "thinner and thicker dipole layers between amorphous silica and largely crystalline hafnia", "design": {"dopant": "Ac", "codopant": null, "share": 50, "cations": 4}, "added_cations_1e14_per_cm2": {"Ac": 3.63}, "method": "Learned potentials made this structure. NEP89 quenched the two films, and PET-MAD relaxed them, and then, with every mass set to 25 u, melted the middle of the stack at 5000 K, held it at 3200 K for 4.5 ps, cooled it to 1400 K in 9 ps and then to 100 K, and relaxed it. r²SCAN at 500 eV (PAW, Γ point, dipole correction) then relaxed it for up to 12 steps, towards 0.12 eV/Å. Atoms tagged 0 stayed where the potentials put them, and those tagged 2 moved as one body. The undoped stacks' and crystalline oxides' values were calculated beforehand in the DFT code, with the same PAW files. A threshold shift is the vacuum step of a blank, which is the same stack with a layer of HfO₂, less this stack's. The blank's layer has as many cations as this one. What HSE06 adds to the blank is taken from a blank with eight. No cell was tested for whether bonds still join the silica to the hafnia.", "check_against_measurements": "At this dose the method failed its check. With La, Al and Y, mean shifts from the blank were 0.165 V off, where predicting no shift gives 0.166, though the three came out in the measured order. From the stack with no layer, which wasn't the check's zero, they were 0.05 V off. The measured values were interpolated or scaled from other doses, and the other elements and quantities are unchecked at this one. No measured shift was compared for Ac.", "limits": "There is no silicon channel, gate metal or fixed charge, and the layer was put at the interface by hand. The potentials have no explicit long-range electrostatics. PET-MAD's energies favour large dipoles more than r²SCAN's do, so it probably exaggerates differences between layers. The slab's free faces can set its gap. The melt's height is fixed by an assumed volume for each oxide, which the added thickness mostly repeats.", "note": "This is one small glass. Its step scatters from glass to glass by 0.6 to 1.2 V, depending on the layer, so only the mean of many is a prediction. A state's shares are as the DFT code divides it among the atoms, and another division would give other shares.", "zero_of_the_shifts": "The blank only adds HfO₂ to HfO₂, which should shift nothing, yet its vacuum step lies 0.21 ± 0.05 V from that of the stack with no layer, for an unknown cause. So the zero of these shifts is unsure by about that much, and those from the blank were mostly more negative than the measured ones.", "threshold_shift_of_all_cells_V": {"mean": -0.321, "standard_error": 0.074, "cells": 128, "mean_from_the_stack_with_no_layer": -0.108}, "r2SCAN": {"vacuum_step_hafnia_less_silica_eV": -0.944, "slab_gap_eV": 4.335, "highest_filled_state_shares": {"O": 0.95, "Si": 0.01, "Hf": 0.04, "Ac": 0.01}, "lowest_empty_state_shares": {"O": 0.45, "Si": 0.02, "Hf": 0.5, "Ac": 0.03}, "threshold_shift_V": -0.627, "largest_force_left_eV_per_angstrom": 0.113, "dopants": {"Ac": {"effective_coordination_number": 5.88, "oxygen_bond_angstrom": 2.556, "share_of_its_oxygens_on_Si": 0.54, "share_of_its_oxygens_on_Hf": 0.62}}, "Si_O_Si_bridges": 43, "oxygens_on_one_Si": 10, "O_O_bonds": 0}, "structure_from_the_learned_potentials": {"cell_angstrom": [10.5, 10.5, 28.0], "elements": "O O O O O Si Si O O O O O O O Si O O Si O O O Si Si Si Si O O Si O O O Si O Si O O O O O O O Si O O O Si O Si O O Si Si O O Si O Si O O Si Si O O O Si O Si O O Si O Si Hf Hf Hf Hf Hf O O O O Hf O O Hf O Hf Hf Hf O O O O Hf O Hf O O O O O O O O O O O O O O O Hf Hf O Hf O Hf O O O Hf O Hf O O O O Hf O Hf O Hf Hf Hf O O O O O O O O O Hf O Ac O O Ac Ac O Ac O O", "tags": "1110111100111110000111101000101100000110110110000100000100101100011000012121212121222121221112221112222122112112122122121111221111112122122122111111111111", "positions_angstrom": [[4.045, 4.553, 14.199], [1.636, 4.366, 12.921], [1.872, 4.183, 10.254], [6.349, 4.383, 5.907], [6.638, 9.063, 9.388], [2.793, 5.402, 13.649], [1.662, 3.284, 11.632], [4.896, 8.242, 11.588], [3.03, 7.819, 6.259], [0.044, 4.913, 8.637], [10.321, 0.47, 9.906], [4.958, 0.617, 11.972], [9.79, 10.032, 12.172], [7.525, 3.878, 12.406], [3.318, 7.922, 12.066], [4.617, 9.996, 6.427], [5.6, 1.878, 5.913], [1.66, 4.864, 8.694], [2.139, 3.711, 7.661], [3.333, 6.349, 12.487], [7.476, 8.623, 11.827], [7.78, 3.031, 11.059], [2.504, 9.09, 9.58], [7.954, 4.515, 6.171], [6.286, 8.193, 10.754], [3.749, 8.804, 8.608], [10.024, 2.492, 7.593], [2.183, 3.877, 6.04], [6.476, 2.845, 10.157], [4.959, 3.397, 7.986], [9.541, 0.064, 14.722], [9.881, 0.986, 11.365], [3.728, 3.622, 5.61], [8.817, 10.15, 6.307], [9.662, 0.844, 5.575], [1.021, 2.878, 5.445], [1.15, 9.013, 8.606], [2.763, 2.168, 12.06], [6.498, 6.784, 9.845], [2.187, 6.271, 8.098], [0.241, 2.622, 14.958], [3.673, 1.112, 11.167], [5.723, 0.973, 8.386], [9.496, 8.462, 10.08], [2.738, 10.454, 10.454], [6.803, 7.678, 8.458], [1.872, 5.429, 5.632], [10.202, 9.527, 9.09], [5.679, 7.827, 7.289], [2.414, 7.931, 10.698], [5.149, 3.364, 6.358], [10.038, 2.383, 5.965], [9.385, 9.998, 7.808], [8.171, 4.303, 7.786], [5.798, 0.552, 6.804], [3.997, 2.112, 9.944], [9.48, 3.697, 8.534], [8.848, 3.365, 5.425], [8.321, 1.523, 11.599], [4.233, 8.568, 7.094], [9.129, 8.565, 11.664], [9.011, 3.413, 10.057], [7.244, 10.468, 6.424], [8.555, 5.945, 5.654], [9.135, 7.288, 6.374], [0.288, 2.321, 11.757], [5.336, 2.342, 9.131], [8.223, 7.359, 7.733], [0.26, 7.228, 6.551], [1.817, 6.752, 6.587], [8.934, 8.699, 5.572], [10.302, 1.189, 15.548], [1.004, 1.18, 22.139], [5.021, 4.536, 18.388], [3.599, 2.93, 21.054], [0.013, 8.174, 18.405], [8.847, 6.43, 21.031], [3.904, 2.825, 18.914], [2.482, 4.679, 20.758], [6.698, 1.024, 16.832], [7.727, 4.681, 20.746], [2.688, 6.539, 17.034], [4.97, 2.934, 22.528], [7.412, 9.924, 22.564], [6.264, 1.178, 22.15], [1.171, 10.025, 18.683], [3.6, 6.432, 21.051], [7.683, 2.856, 17.141], [8.845, 9.93, 21.03], [2.156, 2.928, 22.575], [2.09, 6.111, 14.945], [1.005, 3.04, 17.995], [3.899, 0.921, 16.848], [6.264, 4.68, 22.148], [10.214, 2.93, 22.506], [1.008, 4.677, 22.141], [1.101, 6.214, 18.216], [9.139, 6.537, 18.772], [7.178, 5.71, 14.996], [5.009, 1.186, 20.569], [5.009, 8.18, 20.567], [7.413, 6.43, 22.562], [2.155, 6.43, 22.568], [3.857, 9.952, 18.956], [7.728, 8.179, 20.743], [10.256, 1.183, 20.549], [6.773, 8.31, 16.749], [9.104, 2.863, 18.926], [10.257, 8.184, 20.551], [6.417, 2.881, 18.714], [6.376, 9.842, 18.763], [6.266, 8.177, 22.146], [8.062, 6.609, 16.631], [7.412, 2.931, 22.564], [1.008, 8.181, 22.138], [3.882, 6.45, 18.865], [3.597, 9.933, 21.05], [4.968, 9.933, 22.522], [6.362, 6.189, 18.097], [2.154, 9.93, 22.572], [2.686, 9.868, 17.34], [1.209, 0.647, 16.292], [5.195, 1.177, 18.466], [9.15, 9.994, 18.92], [10.215, 6.431, 22.505], [4.968, 6.432, 22.527], [3.481, 4.72, 16.993], [5.396, 7.988, 18.395], [1.431, 8.276, 16.798], [6.04, 4.059, 14.593], [5.897, 3.89, 16.561], [10.277, 4.631, 18.454], [8.845, 2.931, 21.031], [0.116, 1.309, 18.527], [2.481, 1.182, 20.756], [10.256, 4.678, 20.553], [8.863, 4.579, 16.982], [2.483, 8.184, 20.758], [5.007, 4.685, 20.568], [3.945, 8.203, 16.961], [10.212, 9.936, 22.504], [7.728, 1.179, 20.753], [9.679, 6.505, 15.358], [7.82, 9.923, 17.389], [2.618, 8.75, 13.232], [2.865, 2.754, 15.749], [9.735, 7.431, 12.595], [9.254, 8.463, 16.89], [9.43, 4.592, 14.066], [0.449, 8.411, 14.435], [5.13, 2.224, 14.4], [6.606, 0.78, 13.612], [7.748, 2.892, 14.973], [9.304, 1.319, 16.914]]}, "structure_after_r2SCAN": {"cell_angstrom": [10.5, 10.5, 28.0], "elements": "O O O O O Si Si O O O O O O O Si O O Si O O O Si Si Si Si O O Si O O O Si O Si O O O O O O O Si O O O Si O Si O O Si Si O O Si O Si O O Si Si O O O Si O Si O O Si O Si Hf Hf Hf Hf Hf O O O O Hf O O Hf O Hf Hf Hf O O O O Hf O Hf O O O O O O O O O O O O O O O Hf Hf O Hf O Hf O O O Hf O Hf O O O O Hf O Hf O Hf Hf Hf O O O O O O O O O Hf O Ac O O Ac Ac O Ac O O", "tags": "1110111100111110000111101000101100000110110110000100000100101100011000012121212121222121221112221112222122112112122122121111221111112122122122111111111111", "positions_angstrom": [[4.339, 4.234, 13.793], [1.795, 4.17, 12.834], [1.926, 4.127, 10.206], [6.349, 4.383, 5.907], [6.655, 9.051, 9.391], [3.072, 5.13, 13.422], [1.764, 3.147, 11.526], [4.988, 8.127, 11.564], [3.03, 7.819, 6.259], [0.044, 4.913, 8.637], [10.358, 0.476, 9.849], [5.029, 0.426, 11.809], [9.84, 10.026, 12.13], [7.45, 3.745, 12.344], [3.435, 7.75, 12.0], [4.617, 9.996, 6.427], [5.6, 1.878, 5.913], [1.66, 4.864, 8.694], [2.139, 3.711, 7.661], [3.453, 6.138, 12.247], [7.54, 8.585, 11.823], [7.751, 2.926, 11.0], [2.496, 9.035, 9.578], [7.954, 4.515, 6.171], [6.362, 8.144, 10.744], [3.749, 8.804, 8.608], [10.024, 2.492, 7.593], [2.183, 3.877, 6.04], [6.448, 2.814, 10.106], [4.959, 3.397, 7.986], [9.376, -0.645, 14.702], [9.912, 0.953, 11.308], [3.728, 3.622, 5.61], [8.817, 10.15, 6.307], [9.662, 0.844, 5.575], [1.021, 2.878, 5.445], [1.15, 9.013, 8.606], [2.805, 1.998, 12.041], [6.56, 6.754, 9.82], [2.187, 6.271, 8.098], [0.364, 1.831, 14.483], [3.726, 0.972, 11.112], [5.723, 0.973, 8.386], [9.484, 8.466, 10.048], [2.688, 10.392, 10.44], [6.803, 7.678, 8.458], [1.872, 5.429, 5.632], [10.202, 9.527, 9.09], [5.679, 7.827, 7.289], [2.47, 7.853, 10.67], [5.149, 3.364, 6.358], [10.038, 2.383, 5.965], [9.385, 9.998, 7.808], [8.171, 4.303, 7.786], [5.798, 0.552, 6.804], [3.953, 2.046, 9.91], [9.48, 3.697, 8.534], [8.848, 3.365, 5.425], [8.347, 1.453, 11.521], [4.233, 8.568, 7.094], [9.204, 8.541, 11.651], [8.988, 3.39, 10.041], [7.244, 10.468, 6.424], [8.555, 5.945, 5.654], [9.135, 7.288, 6.374], [0.328, 2.297, 11.643], [5.294, 2.323, 9.12], [8.223, 7.359, 7.733], [0.26, 7.228, 6.551], [1.817, 6.752, 6.587], [8.934, 8.699, 5.572], [10.423, 0.482, 15.224], [1.375, 0.554, 21.789], [5.332, 3.923, 18.018], [3.97, 2.305, 20.704], [0.353, 7.54, 18.105], [9.218, 5.805, 20.681], [4.242, 2.218, 18.581], [2.854, 4.053, 20.408], [6.962, 0.422, 16.409], [8.098, 4.056, 20.396], [3.042, 5.931, 16.781], [5.341, 2.309, 22.178], [7.783, 9.299, 22.214], [6.635, 0.553, 21.8], [1.538, 9.468, 18.355], [3.971, 5.806, 20.701], [7.942, 2.284, 16.765], [9.216, 9.304, 20.68], [2.527, 2.302, 22.225], [2.458, 5.785, 14.757], [1.316, 2.397, 17.56], [4.131, 0.35, 16.486], [6.635, 4.054, 21.798], [10.585, 2.304, 22.156], [1.38, 4.052, 21.791], [1.442, 5.553, 17.938], [9.487, 5.891, 18.448], [7.48, 5.204, 14.76], [5.38, 0.561, 20.219], [5.38, 7.555, 20.217], [7.784, 5.805, 22.212], [2.526, 5.805, 22.218], [4.214, 9.33, 18.595], [8.1, 7.554, 20.393], [10.627, 0.558, 20.199], [7.125, 7.718, 16.401], [9.457, 2.269, 18.616], [10.628, 7.558, 20.201], [6.741, 2.233, 18.362], [6.74, 9.278, 18.36], [6.637, 7.552, 21.796], [8.382, 6.007, 16.373], [7.783, 2.306, 22.214], [1.379, 7.556, 21.788], [4.248, 5.832, 18.534], [3.968, 9.308, 20.7], [5.339, 9.308, 22.172], [6.714, 5.623, 17.812], [2.525, 9.305, 22.222], [3.017, 9.258, 16.992], [1.349, -0.157, 15.813], [5.503, 0.566, 18.083], [9.496, 9.392, 18.552], [10.586, 5.806, 22.155], [5.339, 5.806, 22.177], [3.789, 4.096, 16.618], [5.76, 7.426, 18.035], [1.778, 7.637, 16.62], [6.27, 3.65, 14.233], [6.274, 3.414, 16.264], [10.615, 3.985, 18.094], [9.216, 2.305, 20.681], [0.432, 0.691, 18.188], [2.852, 0.557, 20.406], [10.628, 4.053, 20.203], [9.2, 3.923, 16.62], [2.854, 7.558, 20.408], [5.378, 4.059, 20.218], [4.302, 7.61, 16.619], [10.583, 9.31, 22.154], [8.099, 0.554, 20.403], [10.041, 5.848, 15.135], [8.198, 9.344, 16.957], [2.842, 8.519, 13.248], [3.063, 2.151, 15.239], [9.821, 7.347, 12.453], [9.608, 7.825, 16.593], [9.634, 3.986, 13.842], [0.662, 7.855, 14.362], [5.257, 1.866, 14.222], [6.731, 0.249, 13.61], [7.92, 2.315, 14.608], [9.577, 0.789, 16.638]]}, "run_times": ["melt and quench of 2 cells with the learned potential PET-MAD, 64 runs (154 atoms): 1,925 to 4,629 s each on 4 vCPUs (AMD EPYC, Intel Xeon).", "r²SCAN relaxation, 128 runs (154 atoms): 229 to 1,231 s each on 16 vCPUs (AMD EPYC, Intel Xeon).", "HSE06 single point, 4 runs (154 atoms): 626 to 1,275 s each on 16 vCPUs (AMD EPYC)."]}